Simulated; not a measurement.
{"formula": "K2LiCaBr5", "space_group": "Cmc2_1", "property": "spin–orbit splittings at the band edges", "method": {"name": "r²SCAN with spin–orbit coupling", "program": "dft", "known_error": "In our tests on 11 semiconductors with no atom heavier than tellurium, r²SCAN's split-off energies were typically 5% under the measured ones (in Carrier and Wei, arXiv:cond-mat/0403409), while its gaps are usually too narrow, and its spin splittings have had only one test against measurement (Sakano et al., arXiv:1205.3005)."}, "notes": ["The bands, and so the gap, were made self-consistent with spin–orbit coupling, with no atom moved.", "Coordinates of k are in the reciprocal axes of the conventional cell.", "The remaining notes are on the crystal's structure and ground state.", "The gap of a halide in r²SCAN+rVV10 is typically 25 to 35% too narrow, by our tests."], "values": {"r²SCAN_gap_without_the_coupling_eV": 5.03, "r²SCAN_gap_with_the_coupling_eV": 4.88, "valence_top_at": "Γ", "conduction_bottom_at": "zone-boundary point k = (0, 1, 0)", "valence_spin_splitting_meV": 0, "valence_spin_splitting_coefficient_α_eV_Å": "under 0.05", "conduction_spin_splitting_meV": 0, "conduction_spin_splitting_coefficient_α_eV_Å": "under 0.05"}, "structure": {"cell": {"a": 4.318, "b": 18.561, "c": 13.5}, "sites": [["K", "4a", 0, 0.1054, 0], ["K", "4a", 0, 0.1269, 0.3616], ["Li", "4a", 0, 0.4512, 0.244], ["Ca", "4a", 0, 0.2053, 0.6602], ["Br", "4a", 0, 0.0504, 0.6489], ["Br", "4a", 0, 0.2875, 0.0158], ["Br", "4a", 0, 0.3103, 0.3053], ["Br", "4a", 0, 0.3571, 0.6773], ["Br", "4a", 0, 0.4961, 0.9082]], "relaxed_in": "r²SCAN+rVV10", "starting_structure": "a calculated one from the Alexandria database"}, "ground_state": {"method": "r²SCAN+rVV10", "program": "dft", "energy_above_hull_meV_per_atom": 5, "magnetic_order": "none"}, "notes_on_the_results": {"notes": ["Without the coupling, neither edge is a threefold level that lies clear of the other bands, so no split-off energy is given.", "Spins at the valence edge: the band's two branches lie within 1 meV of each other. Near Γ they have no splitting that is linear in k, or one with a coefficient under 0.05 eV Å. The fit gives about 0.045, which is too small to be resolved here.", "Spins at the conduction edge: the band's two branches lie within 1 meV of each other. Near the zone-boundary point k = (0, 1, 0) they have no splitting that is linear in k, or one with a coefficient under 0.05 eV Å."]}, "run_times": {"this_property": ["r²SCAN single point, 2 runs (18 atoms): 26 s (20 k-points) and 59 s (80 k-points) on 4 vCPUs (Intel Xeon).", "r²SCAN single point with band energies (18 atoms, 20 k-points, bands at 54 k-points): 47 s on 16 vCPUs (Intel Xeon).", "r²SCAN single point with band energies (18 atoms, 20 k-points, bands at 10 k-points): 39 s on 4 vCPUs (Intel Xeon).", "r²SCAN+SOC single point with band energies (18 atoms, 20 k-points, with a search for the band edges over many further k-points): 69 s on 16 vCPUs (AMD EPYC).", "Together these used 39 vCPU-minutes."]}}